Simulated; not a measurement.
{"formula": "Sr2SnSe3", "space_group": "C2/c", "property": "infrared spectrum", "method": {"name": "r²SCAN+rVV10, from the harmonic vibrations at Γ and the Born charges, with the response to a field in r²SCAN", "program": "dft", "known_error": "In our tests of r²SCAN on 200 measured infrared and Raman lines of 41 crystals, half of the frequencies were within 1.6% and nine in ten within 7%, soft ones worst, but no intensity was compared with a measurement."}, "notes": ["By symmetry, the optical modes are 8Ag + 10Bg, seen in Raman spectra alone; and 7Au + 8Bu, seen in infrared spectra alone.", "Only a few kinds of bond are examined in naming a mode's motion, so it may also stretch others.", "The lines are at their harmonic, transverse frequencies. Stability away from Γ wasn't calculated. Intensities are areas, averaged over directions and for a mole of the formula as it's written. A relative one has the largest as 100, and is null where symmetry forbids the line. Brackets give the direction of the field that is absorbed. Only the main shares of the kinetic energy are given.", "The values leave out spin–orbit coupling.", "The remaining notes are on the crystal's structure and ground state.", "The gap in r²SCAN+rVV10 is typically 20 to 30% too narrow, by our tests."], "caution": "Some of these results are doubtful; see the notes after them.", "structure": {"cell": {"a": 13.845, "b": 6.197, "c": 8.737, "beta": 108.4}, "sites": [["Sr", "8f", 0.1663, 0.0006, 0.0831], ["Sn", "4e", 0, 0.4882, 0.25], ["Se", "4e", 0, 0.0375, 0.25], ["Se", "8f", 0.1646, 0.4996, 0.5824]], "relaxed_in": "r²SCAN+rVV10", "starting_structure": "a calculated one from the Alexandria database"}, "values": {"infrared_active_lines": 15, "strongest_line_cm-1": 152, "its_intensity_km_per_mol": 258, "total_intensity_km_per_mol": 1678, "highest_polar_longitudinal_frequency_cm-1": 198, "lines": [{"frequency_cm-1": 14, "symmetry": "Bg", "relative_intensity": null, "raman_active": true, "kinetic_energy": "Sn 81%, Se 16%", "motion": "stretches Sn–Se"}, {"frequency_cm-1": 26, "symmetry": "Bu (⊥ b)", "relative_intensity": 87, "raman_active": false, "kinetic_energy": "Sn 75%, Se 16%", "motion": "stretches Sn–Se"}, {"frequency_cm-1": 53, "symmetry": "Ag", "relative_intensity": null, "raman_active": true, "kinetic_energy": "Se 54%, Sn 41%"}, {"frequency_cm-1": 59, "symmetry": "Bg", "relative_intensity": null, "raman_active": true, "kinetic_energy": "Se 44%, Sr 30%, Sn 26%"}, {"frequency_cm-1": 62, "symmetry": "Ag", "relative_intensity": null, "raman_active": true, "kinetic_energy": "Sr 51%, Se 46%"}, {"frequency_cm-1": 65, "symmetry": "Bu (⊥ b)", "relative_intensity": 5, "raman_active": false, "kinetic_energy": "Sr 52%, Se 47%"}, {"frequency_cm-1": 69, "symmetry": "Au (∥ b)", "relative_intensity": 18, "raman_active": false, "kinetic_energy": "Se 59%, Sr 21%, Sn 20%"}, {"frequency_cm-1": 83, "symmetry": "Bg", "relative_intensity": null, "raman_active": true, "kinetic_energy": "Se 38%, Sn 35%, Sr 27%"}, {"frequency_cm-1": 88, "symmetry": "Bg", "relative_intensity": null, "raman_active": true, "kinetic_energy": "Sn 35%, Se 35%, Sr 30%"}, {"frequency_cm-1": 89, "symmetry": "Au (∥ b)", "relative_intensity": 12, "raman_active": false, "kinetic_energy": "Sr 55%, Se 40%"}, {"frequency_cm-1": 94, "symmetry": "Ag", "relative_intensity": null, "raman_active": true, "kinetic_energy": "Sr 61%, Se 39%"}, {"frequency_cm-1": 98, "symmetry": "Bg", "relative_intensity": null, "raman_active": true, "kinetic_energy": "Se 76%, Sr 23%"}, {"frequency_cm-1": 99, "symmetry": "Bu (⊥ b)", "relative_intensity": 100, "raman_active": false, "kinetic_energy": "Sn 67%, Se 32%", "motion": "stretches Sn–Se"}, {"frequency_cm-1": 103, "symmetry": "Bu (⊥ b)", "relative_intensity": 50, "raman_active": false, "kinetic_energy": "Se 76%, Sr 22%"}, {"frequency_cm-1": 106, "symmetry": "Bg", "relative_intensity": null, "raman_active": true, "kinetic_energy": "Se 65%, Sr 32%"}, {"frequency_cm-1": 106, "symmetry": "Ag", "relative_intensity": null, "raman_active": true, "kinetic_energy": "Sn 51%, Se 47%", "motion": "stretches Sn–Se"}, {"frequency_cm-1": 108, "symmetry": "Au (∥ b)", "relative_intensity": 74, "raman_active": false, "kinetic_energy": "Sn 42%, Se 32%, Sr 26%", "motion": "stretches Sn–Se"}, {"frequency_cm-1": 115, "symmetry": "Au (∥ b)", "relative_intensity": 8, "raman_active": false, "kinetic_energy": "Se 75%, Sr 19%", "motion": "stretches Sn–Se"}, {"frequency_cm-1": 118, "symmetry": "Bu (⊥ b)", "relative_intensity": 43, "raman_active": false, "kinetic_energy": "Se 56%, Sr 34%"}, {"frequency_cm-1": 124, "symmetry": "Ag", "relative_intensity": null, "raman_active": true, "kinetic_energy": "Se 52%, Sr 47%"}, {"frequency_cm-1": 126, "symmetry": "Bg", "relative_intensity": null, "raman_active": true, "kinetic_energy": "Se 54%, Sr 31%, Sn 15%"}, {"frequency_cm-1": 129, "symmetry": "Ag", "relative_intensity": null, "raman_active": true, "kinetic_energy": "Se 62%, Sr 38%"}, {"frequency_cm-1": 138, "symmetry": "Au (∥ b)", "relative_intensity": 2, "raman_active": false, "kinetic_energy": "Se 66%, Sr 32%"}, {"frequency_cm-1": 145, "symmetry": "Bu (⊥ b)", "relative_intensity": 83, "raman_active": false, "kinetic_energy": "Se 59%, Sr 41%"}, {"frequency_cm-1": 149, "symmetry": "Ag", "relative_intensity": null, "raman_active": true, "kinetic_energy": "Sr 51%, Se 45%"}, {"frequency_cm-1": 151, "symmetry": "Au (∥ b)", "relative_intensity": 0, "raman_active": false, "kinetic_energy": "Sr 71%, Se 28%"}, {"frequency_cm-1": 151, "symmetry": "Bg", "relative_intensity": null, "raman_active": true, "kinetic_energy": "Se 58%, Sr 42%"}, {"frequency_cm-1": 152, "symmetry": "Au (∥ b)", "relative_intensity": 100, "raman_active": false, "kinetic_energy": "Se 56%, Sr 43%"}, {"frequency_cm-1": 153, "symmetry": "Bu (⊥ b)", "relative_intensity": 60, "raman_active": false, "kinetic_energy": "Se 67%, Sr 33%"}, {"frequency_cm-1": 154, "symmetry": "Ag", "relative_intensity": null, "raman_active": true, "kinetic_energy": "Se 56%, Sr 44%"}, {"frequency_cm-1": 155, "symmetry": "Bu (⊥ b)", "relative_intensity": 9, "raman_active": false, "kinetic_energy": "Se 57%, Sr 43%"}, {"frequency_cm-1": 158, "symmetry": "Bg", "relative_intensity": null, "raman_active": true, "kinetic_energy": "Se 60%, Sr 38%"}, {"frequency_cm-1": 160, "symmetry": "Bg", "relative_intensity": null, "raman_active": true, "kinetic_energy": "Se 56%, Sr 42%"}]}, "ground_state": {"method": "r²SCAN+rVV10", "program": "dft", "energy_above_hull_meV_per_atom": 34, "magnetic_order": "none"}, "notes_on_the_results": {"notes": ["The second strongest line, at 99 cm⁻¹, is 100% as strong as the strongest, so a small error could make them change places.", "The Born charges, as means over directions and each element's atoms, are 2.37 for Sr, 3.73 for Sn and −2.82 for Se. A line's dipole needn't follow from the mean Born charges, since their principal values run from −4.29 to −1.96 for Se.", "The lowest vibration at Γ, at 14 cm⁻¹, is too near zero to tell whether the crystal would distort."]}, "run_times": {"this_property": ["r²SCAN+rVV10 finite-difference Γ-point phonons with their ground state (12 atoms, 36 k-points): 2.2 min on 16 vCPUs (Intel Xeon).", "r²SCAN DFPT permittivity and Born charges with their ground state (12 atoms, 36 k-points, 135-point k-mesh for the density and further k-points of its own for the field's response): 6.0 min on 16 vCPUs (Intel Xeon).", "Together these used 2.2 vCPU-hours."]}}